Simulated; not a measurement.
{"formula": "La2NiGaO6", "space_group": "C2/m", "property": "relaxed structure and formation energy", "method": {"name": "r²SCAN+U (U = 2.4 eV on Ni)", "program": "dft", "known_error": "On oxides and halides with a U in our tests, it missed measured formation enthalpies by 0.03 eV per atom and volumes by 1% on average. Its competing phases and elements may have used any of our builds. Put on one zero, their energies agreed within 0.13 meV per atom in nine of ten, but about one magnetic run in fifty ended in another state."}, "notes": ["A learned potential took the relaxation's first steps, and DFT finished it. No distortion of lower symmetry was looked for, except any that an order of spins or orbitals brings, so the crystal may be unstable against one.", "The hull is built from a list of measured and predicted phases of these elements, in the same method. Most of those were relaxed by a learned potential and then loosely by DFT, which in a few left the potential's cell as it was.", "The energies of the metals with a U, and of O₂, F₂ and Cl₂, each have a shift that is fitted to measured formation enthalpies.", "A label such as O1 counts that element's sites, in the structure's order.", "In our tests on oxides, the gap in r²SCAN with a U missed measured ones by 0.5 eV on average, and was about as often too wide as too narrow.", "r²SCAN+U can choose the wrong magnetic order, or give one to a crystal that really has none."], "caution": "Some of these results are doubtful; see the notes after them.", "values": {"formation_energy_eV_per_atom": -2.739, "energy_above_hull_meV_per_atom": 27, "band_gap_eV": 0.3, "gap_is_direct": false, "least_direct_gap_eV": 0.79, "density_g_per_cm3": 7.15, "volume_Å3_per_atom": 11.67, "magnetic_order": "ferromagnetic", "kind_of_order_is_decided_in_this_method": true, "net_moment_μB_per_formula_unit": 1.0, "dimensions_of_bonding": 3, "is_polar": false, "nearest_neighbours_Å": {"Ni–O": 1.9, "Ga–O": 1.92, "La–O": 2.39}, "neighbours": {"La": "12 O at 2.39 to 3.09 Å [distorted LaO₁₂ cuboctahedron]", "Ni": "6 O (4 at 1.90 and 2 at 2.10 Å) [NiO₆ octahedron, uneven bonds]", "Ga": "6 O (2 at 1.92 and 4 at 1.99 Å) [GaO₆ octahedron, angles 87 to 93°]", "O1": "1 Ga at 1.92 Å, 1 Ni at 2.10 Å (Ga–O–Ni 158°) and 3 La (1 at 2.39 and 2 at 2.73 Å)", "O2": "1 Ni at 1.90 Å, 1 Ga at 1.99 Å (Ni–O–Ga 162°) and 4 La (2 at 2.52, 1 at 2.95 and 1 at 3.05 Å)"}, "shortest_distances_of_other_pairs_Å": {"La–Ni": 3.32, "La–Ga": 3.35, "La–La": 3.8, "Ni–Ga": 3.85}, "lowest_mixture_of_other_formulas": [{"formula": "LaGaO3", "space_group": "Pnma", "share_of_atoms": 0.5, "formation_energy_eV_per_atom": -3.054, "structure_is_from": "the Materials Project"}, {"formula": "LaNiO3", "space_group": "R-3c", "share_of_atoms": 0.5, "formation_energy_eV_per_atom": -2.478, "structure_is_from": "the Materials Project"}], "energy_above_that_mixture_meV_per_atom": 27}, "structure": {"cell": {"a": 9.489, "b": 5.401, "c": 5.479, "beta": 123.76}, "sites": [["La", "4i", 0.253, 0, 0.7591], ["Ni", "2a", 0, 0, 0], ["Ga", "2d", 0, 0.5, 0.5], ["O", "4i", 0.2606, 0, 0.3297], ["O", "8j", 0.0393, 0.246, 0.796]], "relaxed_in": "r²SCAN+U (U = 2.4 eV on Ni)", "before_relaxation": {"source": "a calculated one from the Alexandria database", "space_group": "C2/m", "cell": {"a": 9.558, "b": 5.447, "c": 5.54, "beta": 123.43}, "sites": [["La", "4i", 0.2541, 0, 0.7625], ["Ni", "2a", 0, 0, 0], ["Ga", "2d", 0, 0.5, 0.5], ["O", "4i", 0.2609, 0, 0.3392], ["O", "8j", 0.046, 0.2466, 0.8028]]}}, "notes_on_the_results": {"notes": ["Through its 12 O, La shares faces with 6 La, 4 Ni and 4 Ga, and corners with 12 La. Through its 6 O, Ni shares faces with 8 La, and corners with 6 Ga. Through its 6 O, Ga shares faces with 8 La, and corners with 6 Ni.", "The formation energy is relative to double hcp La, Ni's fitted energy, α-Ga and O₂'s fitted energy.", "Another structure of this formula, one from the Materials Project in space group P-1, is level with the crystal, and has nearly the same volume.", "The gap depends on the magnetic order: on the k-points of the final runs in r²SCAN+U, an order with opposed spins at +10.0 meV per Ni has a gap about 0.4 eV wider than the given order's.", "Occupations of the d shells' natural orbitals, out of 1 for each spin, with U = 2.4 eV on Ni: Ni, majority 1.00 × 3, 0.98, 0.64 and minority 1.00 × 2, 0.99, 0.33, 0.21.", "The electrons with a U may settle in several states, and this is the lowest that a search found in this cell.", "The band gap is indirect, from Γ to a point near k = (1, 0.45, −0.5). Both edges of the gap belong to the majority spin. The least direct gap within one spin lies at a point near k = (0, 0.39, 0). Here k is in the reciprocal axes of the conventional cell."]}, "run_times": {"relaxation_and_ground_state": ["The learned potential PET-OMat, first guess at the structure, which DFT may not use (10 atoms): 14 s on 4 vCPUs (Intel Xeon).", "r²SCAN+U single point, 11 runs (10 atoms): from 9 s (48 k-points, spin-polarised, light settings) to 23 s (4×4×4 k-mesh, spin-polarised) on 4 vCPUs (AMD EPYC), summing to 2.8 min.", "r²SCAN+U single point, 10 runs (spin-polarised): from 7 s (20 atoms, 60 k-points, light settings) to 71 s (40 atoms, 96 k-points) on 16 vCPUs (AMD EPYC), summing to 3.1 min.", "r²SCAN+U search for the lowest filling of the orbitals, 3 runs (10 atoms, 3×3×3 k-mesh, spin-polarised, light settings): 12 to 30 s each on 4 vCPUs (AMD EPYC), summing to 64 s.", "r²SCAN+U relaxation, 3 runs (spin-polarised): from 20 s (10 atoms, 162 k-points, 6 steps) to 66 s (40 atoms, 96 k-points, 5 steps) on 16 vCPUs (AMD EPYC), summing to 2.0 min.", "r²SCAN+U single point with band energies, 2 runs (10 atoms, 384 k-points, spin-polarised): 14 s (bands at 21 k-points) and 26 s (bands at 283 k-points) on 16 vCPUs (AMD EPYC).", "Together these used 1.8 vCPU-hours."]}}